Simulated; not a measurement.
{"formula": "Ca2MnN3", "space_group": "P-1", "property": "relaxed structure and formation energy", "method": {"name": "r²SCAN", "program": "dft", "known_error": "On compounds other than oxides and halides in our tests, it missed measured formation enthalpies by 0.06 eV per atom and volumes by 1.6% on average. Its competing phases and elements may have used one too. Put on one zero, their energies agreed within 0.13 meV per atom in nine of ten, but about one magnetic run in fifty ended in another state."}, "notes": ["A learned potential took the relaxation's first steps, and DFT finished it. No distortion of lower symmetry was looked for, except any that an order of spins or orbitals brings, so the crystal may be unstable against one.", "The hull is built from a list of measured and predicted phases of these elements, in the same method. Most of those were relaxed by a learned potential and then loosely by DFT, which in a few left the potential's cell as it was.", "In our tests the cohesive energies of 22 transition metals missed by 0.4 eV per atom on average, and a compound carries its elements' errors in proportion.", "A label such as Ca1 counts that element's sites, in the structure's order.", "The formation energy is relative to fcc Ca, antiferromagnetic δ-Mn (lower in r²SCAN than its usual form) and N₂ molecules.", "r²SCAN can choose the wrong magnetic order, or give one to a crystal that really has none."], "caution": "Some of these results are doubtful; see the notes after them.", "structure": {"cell": {"a": 5.399, "b": 5.69, "c": 6.268, "alpha": 73.68, "beta": 69.56, "gamma": 64.33}, "sites": [["Ca", "2i", 0.0807, 0.1911, 0.1616], ["Ca", "2i", 0.3454, 0.554, 0.2971], ["Mn", "2i", 0.3545, 0.0614, 0.6845], ["N", "2i", 0.1289, 0.3746, 0.7416], ["N", "2i", 0.304, 0.916, 0.4829], ["N", "2i", 0.3795, 0.8301, 0.9244]], "relaxed_in": "r²SCAN", "before_relaxation": {"source": "a guess, made by putting other elements into another crystal's structure, and relaxing or resizing it with learned potentials", "space_group": "P-1", "cell": {"a": 5.368, "b": 5.7, "c": 6.322, "alpha": 73.09, "beta": 69.16, "gamma": 64.29}, "sites": [["Ca", "2i", 0.0837, 0.1917, 0.161], ["Ca", "2i", 0.3438, 0.5575, 0.2992], ["Mn", "2i", 0.3551, 0.0606, 0.6848], ["N", "2i", 0.131, 0.3754, 0.7396], ["N", "2i", 0.3009, 0.9148, 0.4876], ["N", "2i", 0.3861, 0.8275, 0.9236]]}}, "values": {"formation_energy_eV_per_atom": -0.981, "energy_above_hull_meV_per_atom": 0, "cohesive_energy_eV_per_atom": 4.61, "band_gap_eV": 0.53, "gap_is_direct": false, "least_direct_gap_eV": 0.55, "density_g_per_cm3": 3.66, "volume_Å3_per_atom": 13.39, "magnetic_order": "antiferromagnetic", "kind_of_order_is_decided_in_this_method": true, "net_moment_μB_per_formula_unit": 0.0, "dimensions_of_bonding": 3, "is_polar": false, "nearest_neighbours_Å": {"Mn–N": 1.7, "Ca–N": 2.39}, "neighbours": {"Ca1": "7 N at 2.39 to 2.78 Å", "Ca2": "7 N at 2.42 to 2.96 Å", "Mn": "4 N at 1.70 to 1.84 Å and 1 Mn at 2.39 Å [MnN₄ tetrahedron, angles 98 to 120°]", "N1": "1 Mn at 1.72 Å and 5 Ca at 2.39 to 2.96 Å", "N2": "2 Mn at 1.82 and 1.84 Å (82° apart) and 4 Ca at 2.50 to 2.83 Å", "N3": "1 Mn at 1.70 Å and 5 Ca at 2.42 to 2.78 Å"}, "shortest_distances_of_other_pairs_Å": {"Ca–Mn": 2.98, "Ca–Ca": 3.25}, "lowest_mixture_of_other_formulas": [{"formula": "CaMnN2", "space_group": "R-3m", "share_of_atoms": 0.5, "formation_energy_eV_per_atom": -0.865, "structure_is_by_analogy": true}, {"formula": "Ca5MnN5", "space_group": "Pbcm", "share_of_atoms": 0.458, "formation_energy_eV_per_atom": -1.027, "structure_is_by_analogy": true}, {"formula": "N2", "space_group": "Pa-3", "share_of_atoms": 0.042, "formation_energy_eV_per_atom": -0.016, "structure_is_from": "the Materials Project"}], "energy_above_that_mixture_meV_per_atom": -78}, "notes_on_the_results": {"notes": ["Through its 7 N, Ca1 shares a face with 1 Ca, edges with 9 Ca and 3 Mn, and corners with 5 Ca and 3 Mn. Through its 7 N, Ca2 shares faces with 2 Ca, edges with 7 Ca and 3 Mn, and corners with 5 Ca and 3 Mn. Through its 4 N, Mn shares edges with 6 Ca and 1 Mn, and corners with 6 Ca.", "Another structure of this formula, one built by analogy with a form of Ca₂VN₃, in space group C2/c, lies 1 meV per atom above the crystal, which counts as a tie, and has nearly the same volume.", "The relaxed crystal is itself among the listed phases, one built by analogy with a form of Ca₂CrN₃.", "The band gap is indirect, from the zone-boundary point k = (0, 0.5, 0) to the zone-boundary point k = (0, 0.5, 0.5). The least direct gap lies at the zone-boundary point k = (0, 0.5, 0.5). Here k is in the reciprocal axes of the conventional cell.", "Without a U, the gap in r²SCAN of a compound with moments on an open d shell can be several times too narrow."]}, "run_times": {"relaxation_and_ground_state": ["The learned potential PET-OMat, first guess at the structure, which DFT may not use (12 atoms): 9 s on 4 vCPUs (AMD EPYC).", "r²SCAN single point (12 atoms, 80 k-points, spin-polarised): 14 s on 4 vCPUs (AMD EPYC).", "r²SCAN single point, 35 runs: from 6 s (12 atoms, 210 k-points, light settings) to 38 s (12 atoms, 567 k-points, spin-polarised) on 16 vCPUs, summing to 11 min.", "r²SCAN relaxation, 5 runs (spin-polarised): from 31 s (12 atoms, 120 k-points, 6 steps) to 72 s (24 atoms, 72 k-points, 6 steps) on 16 vCPUs (AMD EPYC), summing to 4.0 min.", "r²SCAN single point with band energies, 3 runs (12 atoms, 280 k-points, spin-polarised): from 35 s (bands at 30 k-points) to 62 s (bands at 395 k-points) on 16 vCPUs (AMD EPYC), summing to 2.2 min.", "Together these used 4.7 vCPU-hours."]}}